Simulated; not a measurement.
{"material": "amorphous SiO₂/largely crystalline HfO₂ with an oxide layer of 75% Gd and 25% B", "family": "dipole layers between amorphous silica and largely crystalline hafnia", "design": {"dopant": "B", "codopant": "Gd", "share": 75}, "added_cations_1e14_per_cm2": {"B": 1.81, "Gd": 5.44}, "method": "Learned potentials made this structure. NEP89 quenched the two films, and PET-MAD relaxed them, and then, with every mass set to 25 u, melted the middle of the stack at 5000 K, held it at 3200 K for 4.5 ps, cooled it to 1400 K in 9 ps and then to 100 K, and relaxed it. r²SCAN in VASP at 420 eV (PAW, Γ point, dipole correction) then relaxed it for up to 12 steps, towards 0.12 eV/Å. Atoms tagged 0 stayed where the potentials put them, and those tagged 2 moved as one body. A threshold shift is the vacuum step of a blank, which is the same stack with a layer of HfO₂, less this stack's. The learned potential is poor for open 4f shells, so it melted Y in place of Gd, and only the DFT relaxation tells the two apart. There Gd is trivalent, with its 4f electrons held in the core, so their levels are left out of the gap. Our DFT code has no PAW file of Eu, Gd or Yb with 4f in the core, so VASP calculated these cells. The undoped ones are our DFT code's.", "check_against_measurements": "This method missed its check: for six elements, differences between mean shifts were 0.32 V off, where 0.25 was allowed and predicting no change gives 0.44. That supports a large change's direction, and not its size. The other quantities are unchecked. No measured shift was compared for B. Measured with Gd alone, in other stacks: about −0.35 V from a cap of unknown dose, though +0.11 V without the gate's silicon overlayer (Caraveo-Frescas et al., Applied Physics Letters, 2012).", "limits": "There is no silicon channel, gate metal or fixed charge, and the layer was put at the interface by hand. The potentials have no explicit long-range electrostatics. PET-MAD's energies favour large dipoles more than r²SCAN's do, so it probably exaggerates differences between layers. The slab's free faces can set its gap. The melt's height is fixed by an assumed volume for each oxide, which the added thickness mostly repeats.", "note": "This is one small glass. Its step scatters from glass to glass by 0.6 to 1.2 V, depending on the layer, so only the mean of many is a prediction. A state's shares are of its weight inside VASP's PAW spheres, and another division would give other shares.", "zero_of_the_shifts": "The blank only adds HfO₂ to HfO₂, which should shift nothing, yet its vacuum step lies 0.26 ± 0.05 V from that of the stack with no layer, for an unknown cause. So the zero of these shifts is unsure by about that much, and those from the blank were mostly more negative than the measured ones.", "threshold_shift_of_all_cells_V": {"mean": -0.361, "standard_error": 0.087, "cells": 128, "mean_from_the_stack_with_no_layer": -0.096}, "r2SCAN": {"vacuum_step_hafnia_less_silica_eV": -2.107, "slab_gap_eV": 4.012, "highest_filled_state_shares": {"O": 0.95, "Si": 0.0, "Hf": 0.03, "Gd": 0.01, "B": 0.0}, "lowest_empty_state_shares": {"O": 0.15, "Si": 0.0, "Hf": 0.85, "Gd": 0.0, "B": 0.0}, "threshold_shift_V": 0.563, "largest_force_left_eV_per_angstrom": 0.07, "dopants": {"B": {"effective_coordination_number": 2.93, "oxygen_bond_angstrom": 1.373, "share_of_its_oxygens_on_Si": 0.5, "share_of_its_oxygens_on_Hf": 0.0}, "Gd": {"effective_coordination_number": 5.1, "oxygen_bond_angstrom": 2.259, "share_of_its_oxygens_on_Si": 0.35, "share_of_its_oxygens_on_Hf": 0.57}}, "Si_O_Si_bridges": 42, "oxygens_on_one_Si": 12, "O_O_bonds": 0}, "structure_from_the_learned_potentials": {"cell_angstrom": [10.5, 10.5, 29.0], "elements": "O Si Si Si O O O Si O O O O O O O Si O O Si Si O O Si O O Si O O Si O Si O Si O Si O O O Si O O O O O Si Si O O O Si O O O O Si O O Si O O O O O Si O Si O Si Si Si O O O O O Hf O Hf O O Hf Hf Hf Hf Hf O O O Hf O O O O Hf O Hf O O O O O O O O O O O O O Hf O Hf Hf O Hf Hf O O O O Hf Hf O O O Hf O O Hf O Hf Hf Hf O O O Hf O O O O Hf O O O O O Gd O Gd Gd Gd O B O O B O O Gd Gd O O O", "tags": "11101010011010101100010010001110100001111110111101101010100001010011101011112111111121212122222122121222122212212221111121112221112222112212212111111111111111111111", "positions_angstrom": [[9.465, 7.794, 13.134], [6.628, 8.464, 10.331], [2.476, 6.23, 11.015], [6.634, 8.382, 7.369], [3.47, 1.666, 13.785], [3.826, 2.789, 8.684], [10.06, 3.761, 12.13], [9.465, 2.589, 8.137], [0.504, 2.255, 7.673], [5.173, 4.457, 14.541], [1.526, 7.068, 9.992], [0.215, 10.23, 7.63], [4.154, 6.573, 14.675], [9.564, 5.928, 5.949], [5.254, 9.206, 10.765], [0.152, 10.073, 5.995], [3.222, 2.657, 11.352], [8.599, 1.266, 16.293], [8.408, 1.641, 5.7], [4.251, 2.934, 7.144], [5.741, 6.997, 7.371], [3.779, 7.15, 11.334], [5.97, 5.375, 7.292], [7.142, 5.053, 6.228], [6.466, 6.807, 10.417], [5.689, 0.572, 5.962], [8.088, 7.968, 6.826], [10.138, 7.206, 8.26], [9.394, 3.997, 10.682], [1.082, 0.734, 16.113], [6.508, 5.165, 10.286], [8.391, 1.663, 7.335], [3.836, 3.615, 10.177], [6.766, 9.087, 8.811], [2.854, 0.858, 6.008], [1.548, 0.157, 5.335], [4.211, 0.313, 5.292], [1.305, 0.689, 9.834], [0.021, 6.593, 9.674], [9.319, 0.155, 14.193], [5.266, 4.205, 10.806], [7.814, 8.994, 11.309], [2.907, 4.932, 10.118], [4.683, 4.481, 6.845], [9.31, 8.43, 11.689], [1.317, 10.405, 11.252], [7.625, 2.424, 14.016], [9.328, 2.619, 9.77], [3.076, 2.492, 6.082], [8.131, 1.102, 14.707], [7.897, 4.602, 10.894], [6.43, 4.784, 8.727], [9.431, 7.205, 10.656], [9.149, 4.119, 7.74], [4.334, 8.183, 14.637], [2.651, 0.53, 7.618], [4.694, 8.813, 13.194], [9.586, 7.378, 6.726], [9.504, 0.503, 5.301], [8.792, 3.213, 5.301], [6.974, 1.133, 5.111], [2.694, 9.553, 11.487], [6.045, 9.573, 6.456], [4.054, 8.698, 11.687], [5.433, 1.809, 6.998], [8.686, 4.574, 6.246], [10.387, 4.994, 9.871], [6.638, 9.65, 16.162], [2.394, 2.246, 12.709], [1.196, 0.878, 8.252], [6.71, 0.225, 14.911], [10.424, 8.464, 5.829], [8.248, 10.33, 19.807], [4.872, 2.528, 20.157], [1.354, 2.794, 20.202], [8.191, 6.52, 18.4], [10.111, 1.191, 22.074], [3.229, 3.785, 19.797], [3.232, 7.818, 18.16], [8.383, 5.048, 19.769], [4.796, 1.313, 18.265], [10.006, 3.763, 19.819], [10.086, 9.06, 19.71], [6.596, 9.164, 19.741], [6.611, 4.97, 23.462], [3.159, 2.575, 18.223], [4.862, 8.922, 23.827], [4.924, 5.04, 20.193], [4.862, 7.554, 22.356], [6.618, 2.427, 18.265], [3.106, 3.72, 21.876], [6.611, 6.438, 22.068], [10.114, 3.719, 21.879], [10.11, 4.968, 23.465], [3.109, 1.19, 22.071], [8.314, 1.271, 18.337], [4.858, 3.673, 23.827], [1.363, 8.919, 23.828], [6.573, 10.357, 17.672], [10.11, 6.438, 22.072], [4.834, 7.809, 20.256], [1.363, 3.672, 23.839], [1.36, 0.861, 23.889], [8.361, 0.865, 23.888], [3.168, 10.482, 17.928], [8.357, 6.117, 23.886], [6.618, 3.717, 21.879], [4.862, 0.863, 23.881], [6.405, 5.272, 18.185], [4.861, 2.304, 22.355], [6.618, 8.967, 21.873], [10.013, 9.924, 15.937], [1.36, 7.553, 22.354], [1.36, 6.115, 23.886], [8.361, 7.556, 22.354], [1.464, 6.682, 18.161], [4.736, 1.479, 16.265], [9.953, 10.325, 18.026], [9.943, 2.619, 18.117], [1.396, 7.718, 20.139], [10.111, 10.216, 23.459], [3.105, 9.199, 19.659], [1.338, 10.232, 19.883], [6.502, 6.467, 14.456], [3.112, 6.439, 22.072], [6.613, 10.219, 23.458], [10.113, 8.968, 21.872], [10.054, 7.612, 18.281], [6.596, 3.889, 19.714], [8.33, 7.8, 20.2], [1.36, 2.306, 22.363], [8.363, 2.308, 22.361], [3.11, 10.215, 23.458], [8.366, 3.673, 23.837], [8.014, 8.792, 16.085], [3.028, 5.385, 18.632], [3.11, 4.968, 23.463], [6.614, 1.19, 22.068], [4.912, 10.319, 19.767], [4.862, 6.116, 23.889], [8.364, 8.922, 23.829], [4.817, 6.46, 18.755], [3.11, 8.967, 21.871], [2.808, 8.675, 14.905], [1.443, 5.852, 16.338], [0.401, 5.021, 18.614], [1.514, 3.418, 13.455], [3.061, 0.264, 15.563], [1.737, 5.979, 12.405], [1.493, 6.83, 14.378], [10.423, 4.308, 16.414], [8.539, 6.944, 14.822], [10.357, 4.94, 14.239], [0.314, 4.103, 13.216], [0.099, 8.144, 15.482], [10.492, 9.514, 11.393], [5.35, 5.771, 14.54], [1.339, 1.062, 12.378], [5.235, 8.862, 15.827], [5.482, 2.436, 14.453], [1.326, 1.233, 18.324], [8.35, 2.511, 20.183], [6.522, 7.743, 18.297], [8.833, 5.677, 16.675]]}, "structure_after_r2SCAN": {"cell_angstrom": [10.5, 10.5, 29.0], "elements": "O Si Si Si O O O Si O O O O O O O Si O O Si Si O O Si O O Si O O Si O Si O Si O Si O O O Si O O O O O Si Si O O O Si O O O O Si O O Si O O O O O Si O Si O Si Si Si O O O O O Hf O Hf O O Hf Hf Hf Hf Hf O O O Hf O O O O Hf O Hf O O O O O O O O O O O O O Hf O Hf Hf O Hf Hf O O O O Hf Hf O O O Hf O O Hf O Hf Hf Hf O O O Hf O O O O Hf O O O O O Gd O Gd Gd Gd O B O O B O O Gd Gd O O O", "tags": "11101010011010101100010010001110100001111110111101101010100001010011101011112111111121212122222122121222122212212221111121112221112222112212212111111111111111111111", "positions_angstrom": [[9.416, 7.732, 13.12], [6.541, 8.454, 10.321], [2.347, 6.158, 11.022], [6.634, 8.382, 7.369], [3.331, 1.698, 13.789], [3.826, 2.789, 8.684], [9.936, 3.64, 12.106], [9.465, 2.589, 8.137], [0.504, 2.255, 7.673], [4.902, 4.516, 14.932], [1.386, 7.062, 10.078], [0.215, 10.23, 7.63], [3.821, 6.592, 14.706], [9.564, 5.928, 5.949], [5.115, 9.138, 10.679], [0.152, 10.073, 5.995], [3.094, 2.679, 11.345], [8.302, 1.157, 16.321], [8.408, 1.641, 5.7], [4.251, 2.934, 7.144], [5.741, 6.997, 7.371], [3.658, 7.071, 11.322], [5.97, 5.375, 7.292], [7.142, 5.053, 6.228], [6.386, 6.799, 10.423], [5.689, 0.572, 5.962], [8.088, 7.968, 6.826], [10.138, 7.206, 8.26], [9.264, 3.961, 10.685], [0.757, 0.669, 16.111], [6.421, 5.161, 10.288], [8.391, 1.663, 7.335], [3.74, 3.613, 10.157], [6.766, 9.087, 8.811], [2.854, 0.858, 6.008], [1.548, 0.157, 5.335], [4.211, 0.313, 5.292], [1.246, 0.693, 9.837], [-0.106, 6.603, 9.698], [9.036, 0.126, 14.178], [5.146, 4.239, 10.788], [7.662, 8.982, 11.39], [2.773, 4.903, 10.062], [4.683, 4.481, 6.845], [9.186, 8.438, 11.701], [1.211, 10.376, 11.234], [7.454, 2.5, 14.134], [9.251, 2.602, 9.757], [3.076, 2.492, 6.082], [7.877, 1.097, 14.716], [7.771, 4.558, 10.952], [6.43, 4.784, 8.727], [9.263, 7.27, 10.599], [9.149, 4.119, 7.74], [4.051, 8.192, 14.548], [2.651, 0.53, 7.618], [4.541, 8.758, 13.125], [9.586, 7.378, 6.726], [9.504, 0.503, 5.301], [8.792, 3.213, 5.301], [6.974, 1.133, 5.111], [2.56, 9.482, 11.426], [6.045, 9.573, 6.456], [3.921, 8.631, 11.614], [5.433, 1.809, 6.998], [8.686, 4.574, 6.246], [10.232, 5.016, 9.927], [6.315, 9.645, 16.108], [2.264, 2.244, 12.689], [1.196, 0.878, 8.252], [6.424, 0.264, 14.892], [10.424, 8.464, 5.829], [7.906, 10.166, 19.796], [4.531, 2.376, 20.155], [1.016, 2.673, 20.181], [7.839, 6.371, 18.384], [9.768, 1.034, 22.035], [2.896, 3.652, 19.779], [2.887, 7.683, 18.131], [8.04, 4.888, 19.734], [4.474, 1.175, 18.289], [9.663, 3.631, 19.79], [9.744, 8.907, 19.687], [6.265, 9.002, 19.718], [6.268, 4.813, 23.424], [2.859, 2.464, 18.212], [4.52, 8.765, 23.788], [4.585, 4.88, 20.143], [4.52, 7.397, 22.318], [6.295, 2.29, 18.282], [2.764, 3.563, 21.838], [6.268, 6.281, 22.029], [9.772, 3.562, 21.841], [9.768, 4.812, 23.427], [2.766, 1.034, 22.033], [7.981, 1.127, 18.35], [4.515, 3.516, 23.789], [1.021, 8.762, 23.79], [6.261, 10.258, 17.657], [9.767, 6.282, 22.034], [4.491, 7.64, 20.223], [1.02, 3.515, 23.801], [1.017, 0.704, 23.85], [8.018, 0.708, 23.849], [2.86, 10.359, 17.939], [8.014, 5.96, 23.848], [6.275, 3.56, 21.841], [4.519, 0.706, 23.842], [6.072, 5.132, 18.183], [4.519, 2.147, 22.317], [6.276, 8.81, 21.835], [9.695, 9.879, 15.937], [1.017, 7.396, 22.315], [1.017, 5.958, 23.848], [8.019, 7.399, 22.316], [1.11, 6.55, 18.143], [4.456, 1.408, 16.316], [9.613, 10.189, 18.024], [9.581, 2.492, 18.119], [1.054, 7.564, 20.12], [9.768, 10.059, 23.421], [2.78, 9.049, 19.626], [1.003, 10.051, 19.86], [6.16, 6.526, 14.473], [2.77, 6.282, 22.033], [6.27, 10.062, 23.42], [9.77, 8.811, 21.834], [9.698, 7.463, 18.288], [6.263, 3.747, 19.695], [7.976, 7.638, 20.179], [1.017, 2.149, 22.324], [8.02, 2.151, 22.322], [2.767, 10.058, 23.42], [8.023, 3.516, 23.799], [7.683, 8.773, 16.0], [2.654, 5.274, 18.671], [2.767, 4.811, 23.425], [6.272, 1.033, 22.03], [4.594, 10.15, 19.756], [4.52, 5.959, 23.851], [8.022, 8.765, 23.791], [4.465, 6.307, 18.722], [2.767, 8.81, 21.833], [2.515, 8.709, 14.702], [1.101, 5.76, 16.324], [0.038, 4.902, 18.592], [1.349, 3.364, 13.471], [2.765, 0.254, 15.5], [1.622, 5.847, 12.407], [1.196, 6.807, 14.342], [10.069, 4.189, 16.362], [8.251, 6.918, 14.773], [10.129, 4.865, 14.188], [0.146, 4.028, 13.198], [-0.193, 8.101, 15.567], [10.355, 9.533, 11.397], [5.033, 5.813, 14.688], [1.263, 1.008, 12.386], [4.886, 8.912, 15.768], [5.266, 2.502, 14.599], [0.998, 1.114, 18.33], [8.024, 2.358, 20.179], [6.19, 7.602, 18.266], [8.478, 5.602, 16.628]]}, "run_times": ["melt and quench of 2 cells with the learned potential PET-MAD, 64 runs (164 atoms): 2,567 to 9,556 s each on 4 vCPUs (AMD EPYC, Intel Xeon).", "r²SCAN relaxation in VASP, 128 runs (164 atoms): 756 to 5,720 s each on 16 vCPUs (AMD EPYC, Intel Xeon).", "HSE06 single point in VASP, 4 runs (164 atoms): 1,456 to 2,248 s each on 16 vCPUs (AMD EPYC, Intel Xeon)."]}